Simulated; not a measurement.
{"material": "amorphous Si₁₁Se₈₉", "family": "infrared chalcogenide glasses", "design": {"base": "Se", "second": "Si", "second_percent": 11, "third": null, "third_percent": 0, "fourth": null, "fourth_percent": 0}, "nominal_atomic_percent": {"Se": 89.0, "Si": 11.0}, "method": "One cell of this glass, which learned potentials quenched from the melt and DFT then relaxed. One cell's values scatter about the glass's. The melts were cooled under a load, which was chosen to bring six trial glasses near their measured densities. So fast a quench leaves more disorder than a real glass has, and the composition may really crystallise or unmix. VASP then calculated the cells in r²SCAN+rVV10 at one k-point, without spin. A cell counts as relaxed if no force is over 0.15 eV/Å. A learned potential proposes how the ions follow a strain or a field, and directions in which it slides are pinned. That can leave one cell's modulus a fifth too high. The moduli are Voigt's averages, an upper bound. Neighbours are counted within 0.4 Å of the sum of their covalent radii but not across four-membered rings, and their means are over the atoms. The mean bond length averages each kind of bond's median. The formation energy is from the elements' crystals and molecules, whose runs had their own cutoff and k-meshes, with no correction. The electrons' responses are plain r²SCAN's. The spectrum is of independent electrons on a finer mesh, with the empty bands raised by HSE06's shift. Tauc's line is fitted where α is 100,000 to 400,000 per cm. The index is at 1550 nm, from that spectrum alone. The index leaves out the defects' absorption, below the Tauc gap or under 0.25 eV in r²SCAN. A nearly gapless cell's index can be a fifth from the others'.", "check_against_measurements": {"summary": "Against measurements on chalcogenide films and glasses, this method's mean error, and its root-mean-square error in a change, were: density 3% low and 4% (32 cases, and 1 with no value); Young's modulus 14% low and 20% (32 cases); index 7% high and 11% (18 cases); dielectric constant κ 4% high and 24% (8 cases, and 2 with no value); Tauc gap 22% low and 29% (27 cases). Over amorphous materials of all sorts, they were 1% high and 2% for 50 bond lengths, and 1% high and 13% for 53 coordination numbers. Between like materials the Tauc gap did no better than predicting no change. There were too few cases to judge dielectric constant κ. No formation energy or thermal conductivity was compared.", "properties": {"density": {"bar": "met", "least_change_taken_as_resolved": "10%"}, "Young's modulus": {"bar": "missed, with an error in a change of 20%, against a bar of 13% and 44% for predicting no change", "least_change_taken_as_resolved": "22%"}, "refractive index": {"bar": "missed, with an error in a change of 11%, against a bar of 3.5% and 22% for predicting no change", "least_change_taken_as_resolved": "13%"}, "mean bond length": {"bar": "missed, with an error in a change of 2.7% among films, against a bar of 2% and 22% for predicting no change", "least_change_taken_as_resolved": "4%"}, "mean coordination number": {"bar": "missed, with an error in a change of 13% (15% among films), against a bar of 10% and 69% for predicting no change", "least_change_taken_as_resolved": "17%"}}, "failed": {"Tauc gap, between like materials": "an error in a change of 29%, against a bar of 9% and 24% for predicting no change"}}, "atoms_in_the_cell": {"Se": 89, "Si": 11}, "density_g_per_cm3": 3.957, "youngs_modulus_gpa": 12.155, "mean_coordination": 2.22, "mean_bond_length_angstrom": 2.341, "formation_energy_ev_per_atom": -0.066, "static_dielectric_constant": 7.31, "refractive_index": 2.475, "tauc_gap_ev": 1.663, "bulk_modulus_gpa": 9.79, "shear_modulus_gpa": 4.7, "electronic_dielectric_constant": 6.107, "hse06_gap_between_levels_at_gamma_ev": 1.895, "failures": [], "structure_from_the_learned_potential": {"cubic_cell_side_angstrom": 14.594, "positions_angstrom": {"Se": [[1.266, 10.659, 4.469], [1.798, 12.061, 1.062], [4.457, 8.985, 10.694], [5.383, 14.262, 9.743], [2.254, 8.942, 7.594], [12.742, 9.918, 6.066], [5.009, 3.294, 9.014], [3.416, 5.788, 11.893], [1.348, 14.427, 4.843], [9.714, 13.03, 2.512], [0.792, 14.088, 8.5], [11.637, 7.65, 0.678], [6.68, 1.659, 5.993], [7.642, 6.245, 4.696], [0.954, 9.592, 10.831], [6.936, 13.484, 1.093], [4.954, 4.347, 4.537], [13.234, 6.806, 11.912], [13.676, 4.491, 12.2], [11.246, 10.021, 0.802], [0.915, 3.677, 2.709], [8.005, 9.9, 14.421], [5.471, 8.129, 3.14], [3.744, 13.171, 12.968], [12.582, 1.431, 10.128], [5.37, 6.824, 11.194], [14.382, 12.405, 11.898], [0.585, 7.364, 7.03], [1.927, 9.259, 13.002], [12.986, 13.668, 0.663], [11.698, 12.259, 3.661], [13.541, 5.174, 5.362], [8.504, 2.352, 11.231], [10.713, 5.419, 3.21], [12.418, 11.268, 10.915], [3.462, 12.365, 7.184], [1.319, 2.868, 7.3], [9.769, 8.997, 9.385], [3.177, 7.432, 3.292], [7.932, 6.816, 0.622], [2.237, 1.521, 11.02], [8.356, 5.559, 9.709], [9.438, 1.897, 2.53], [7.308, 7.577, 6.555], [2.341, 1.464, 0.317], [8.376, 11.056, 12.428], [6.323, 11.808, 2.674], [5.192, 2.107, 12.648], [14.369, 12.238, 7.369], [7.334, 4.676, 1.608], [11.21, 3.248, 9.645], [0.665, 4.487, 13.876], [11.187, 7.22, 13.006], [4.889, 10.769, 6.048], [3.725, 12.813, 10.64], [8.126, 1.065, 13.142], [10.604, 3.91, 14.449], [5.641, 6.295, 7.688], [14.374, 10.979, 1.004], [4.592, 0.768, 5.801], [6.927, 11.187, 7.045], [10.355, 6.802, 10.014], [0.117, 8.881, 14.373], [3.994, 5.959, 6.093], [5.828, 0.786, 1.931], [12.653, 4.702, 8.4], [7.956, 4.664, 11.817], [8.159, 12.814, 5.823], [9.053, 9.615, 3.92], [2.992, 11.235, 2.991], [7.887, 9.638, 10.609], [13.091, 8.266, 7.661], [9.501, 4.832, 5.146], [6.962, 2.19, 8.307], [13.873, 4.498, 1.249], [2.626, 7.327, 1.021], [12.88, 1.454, 6.197], [11.532, 14.303, 8.91], [10.242, 0.189, 13.764], [13.685, 14.248, 12.994], [10.814, 12.91, 10.655], [2.194, 6.005, 9.844], [1.042, 5.399, 4.266], [3.6, 14.588, 1.686], [13.016, 1.389, 1.18], [12.676, 8.718, 3.97], [3.627, 2.533, 4.319], [5.618, 9.482, 14.25], [4.412, 5.868, 0.375]], "Si": [[1.53, 12.386, 5.909], [4.483, 1.651, 10.512], [13.752, 3.456, 6.86], [9.5, 4.06, 1.841], [3.3, 0.841, 12.947], [10.809, 1.789, 0.682], [8.308, 11.771, 3.805], [0.451, 0.846, 6.695], [2.489, 8.276, 9.754], [11.124, 10.127, 3.102], [5.813, 7.588, 0.906]]}}, "structure_relaxed_by_dft": {"cubic_cell_side_angstrom": 14.548, "positions_angstrom": {"Se": [[1.384, 10.601, 4.395], [1.786, 11.953, 0.963], [4.477, 9.16, 10.449], [5.511, 14.445, 9.717], [2.212, 8.838, 7.293], [12.841, 9.723, 6.042], [4.509, 3.413, 8.827], [3.269, 6.193, 11.963], [1.482, 14.325, 4.9], [9.869, 12.759, 2.326], [0.824, 13.939, 8.562], [12.099, 7.37, 0.776], [6.675, 1.41, 6.36], [7.505, 6.342, 4.684], [1.081, 10.213, 10.418], [6.911, 13.22, 1.134], [5.145, 4.214, 4.663], [13.523, 6.678, 11.855], [14.041, 4.367, 12.016], [11.132, 9.577, 0.856], [1.069, 3.454, 2.672], [7.5, 10.064, 13.833], [5.341, 8.059, 3.07], [4.182, 13.28, 13.037], [12.473, 1.29, 10.383], [5.269, 6.988, 11.061], [13.466, 12.62, 11.914], [0.654, 7.106, 6.945], [1.889, 9.779, 12.63], [13.146, 13.646, 0.892], [11.836, 12.078, 3.524], [13.372, 4.913, 5.23], [8.558, 2.276, 11.313], [10.579, 5.712, 3.2], [11.325, 11.846, 11.992], [3.465, 12.132, 7.352], [1.321, 2.819, 7.255], [9.977, 8.918, 9.29], [3.059, 7.345, 3.191], [7.858, 7.026, 0.433], [2.188, 1.365, 11.073], [8.509, 5.515, 9.666], [9.17, 2.157, 2.725], [7.066, 7.758, 6.473], [2.547, 1.513, 0.423], [7.636, 10.94, 11.684], [6.558, 11.286, 2.483], [5.127, 2.399, 12.498], [14.413, 12.092, 7.369], [7.369, 4.838, 1.327], [11.214, 3.142, 9.771], [1.171, 4.341, 13.611], [11.498, 6.966, 13.028], [5.017, 10.717, 6.186], [4.02, 12.897, 10.706], [8.063, 1.189, 13.297], [10.798, 3.769, 0.017], [5.464, 6.442, 7.657], [14.325, 10.833, 0.91], [4.539, 0.767, 6.073], [7.055, 11.481, 6.956], [10.515, 6.778, 10.123], [0.13, 8.992, 13.898], [3.966, 5.898, 5.977], [5.792, 0.421, 2.234], [12.588, 4.541, 8.371], [7.955, 4.631, 11.722], [8.085, 13.029, 5.47], [9.265, 9.554, 4.263], [3.05, 11.073, 2.809], [7.782, 9.351, 9.923], [13.1, 8.006, 7.57], [9.434, 5.027, 5.151], [6.704, 2.834, 8.392], [14.203, 4.004, 0.909], [2.572, 7.325, 0.887], [12.87, 1.24, 6.274], [11.543, 14.103, 9.056], [10.11, 0.169, 13.971], [14.017, 14.445, 13.358], [9.962, 13.227, 10.459], [1.947, 6.366, 9.959], [0.923, 5.235, 4.181], [3.55, 14.365, 1.752], [12.555, 1.052, 2.066], [12.846, 8.538, 3.959], [3.792, 2.401, 4.352], [5.198, 9.494, 14.169], [4.333, 5.81, 0.312]], "Si": [[1.644, 12.27, 5.929], [4.363, 1.772, 10.416], [13.679, 3.3, 6.824], [9.499, 4.23, 1.835], [3.434, 0.913, 12.96], [10.639, 1.704, 1.009], [8.449, 11.616, 3.728], [0.511, 0.747, 6.748], [2.433, 8.567, 9.562], [11.233, 9.908, 3.135], [5.683, 7.594, 0.816]]}}, "run_times": ["melt and quench on a learned NEP in LAMMPS, and an anneal on PET-MAD-S 1.6, 6 runs (100 atoms): 1,051 to 1,224 s each on 4 vCPUs (AMD EPYC).", "r²SCAN+rVV10 relaxation in VASP, 6 runs (100 atoms): 1,318 to 1,938 s each on 16 vCPUs (AMD EPYC).", "r²SCAN response to a field in VASP, 4 runs (100 atoms): 1,537 to 2,838 s each on 16 vCPUs (AMD EPYC).", "r²SCAN+rVV10 force constants in VASP, 4 runs (100 atoms): 404 to 847 s each on 16 vCPUs (AMD EPYC, Intel Xeon).", "r²SCAN+rVV10 elastic constants in VASP, 6 runs (100 atoms): 848 to 1,356 s each on 16 vCPUs (AMD EPYC, Intel Xeon).", "HSE06 levels in VASP, 4 runs (100 atoms): 176 to 279 s each on 16 vCPUs (AMD EPYC).", "r²SCAN optical spectrum in VASP, 4 runs (100 atoms): 420 to 645 s each on 16 vCPUs (AMD EPYC, Intel Xeon)."]}